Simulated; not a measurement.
{"formula": "ZnMn2O4", "space_group": "I4_1/amd", "property": "the electronic and static permittivities, Born charges and optical vibrations at Γ", "method": {"name": "the dielectric response, starting from the crystal as relaxed in revPBE+D3", "program": "our DFT code", "run_in": "revPBE+D3", "as_run": ["Our DFT code calculated the response to a field and the vibrations at Γ by perturbation theory in revPBE+D3, for the relaxed crystal, in its magnetic order and averaged over that order's domains."], "by_quantity": ["birefringence: revPBE+D3, of the electrons alone, at long wavelengths; in size", "refractive index: revPBE+D3, of the electrons alone, at long wavelengths"], "in_general": "Perturbation theory gives the electronic permittivity and, except in most magnets, the Born charges. Where it can't take the ground state's functional, another stands in. Harmonic vibrations give the ions' part. Against measurements, r²SCAN's electronic permittivity was typically 5% off (HSE06's 2%), at worst 31% high or 66% low, and the top frequency 3%. Across 120 crystals, r²SCAN's static permittivity was typically 4% off below 20, and 21% above. Our DFT code gives the electrons' response and force constants. A repeat uses VASP. Our own scripts take slopes where runs give only forces or Berry phases, impose symmetry and sum rules, find the modes, and apply Gonze and Lee's formulas.", "caveats": ["In our tests r²SCAN's ε∞ was 7% above measurement in GaAs, but 29% in Cu₂O, whose band edge has d states."]}, "notes": ["Our DFT code calculated the response to a field and the vibrations at Γ by perturbation theory in revPBE+D3, for the relaxed crystal, in its magnetic order and averaged over that order's domains."], "caution": "Some of these results are doubtful; see the notes after them.", "values": {"electronic_permittivity": 6.89, "static_permittivity": 14.4, "refractive_index": 2.624, "birefringence": 0.125, "lowest_optical_vibration_at_Γ_in_cm⁻¹": 116, "highest_vibration_at_Γ_without_the_longitudinal_shift_in_cm⁻¹": 648, "highest_vibration_at_Γ_with_the_longitudinal_shift_in_cm⁻¹": 669}, "structure": {"origin_choice": 2, "cell": {"a": 5.716, "c": 9.374}, "sites": [["Zn", "4a", 0, 0.75, 0.125], ["Mn", "8d", 0, 0, 0.5], ["O", "16h", 0, 0.024, 0.2548]], "relaxed_in": "revPBE+D3", "starting_structure": "a measured one from the Crystallography Open Database"}, "notes_on_the_results": {"notes": ["Electronic permittivity ε∞, with the ions held: 7.10 in the plane of a and b and 6.45 along c, with a mean of 6.89. Well below the gap and above the vibrations, the mean gives a refractive index of 2.624, and the birefringence is 0.125, with the lower index for a field along c. In revPBE+D3, whose gaps are usually too narrow, the least direct gap is only 0.98 eV, so the index and the figures that follow from it may be too large. In our tests r²SCAN's ε∞ was 7% above measurement in GaAs, but 29% in Cu₂O, whose band edge has d states.", "Born charges in e, as means over directions: Zn +2.43, Mn +3.09 (principal values +2.10, +2.30 and +4.88), O −2.15 (principal values −2.68, −2.20 and −1.58).", "Static permittivity, with the ions free and the cell held: 14.3 in the plane of a and b and 14.7 along c, with a mean of 14.4. Of the 7.54 that the ions add to the mean, 3.01 comes from the vibration at 478 cm⁻¹ (kinetic energy 67% O and 33% Mn), 2.29 from that at 254 cm⁻¹ (71% O and 25% Mn) and 0.71 from that at 226 cm⁻¹ (47% O, 35% Mn and 18% Zn). The lowest vibration that adds 0.1 or more is at 116 cm⁻¹ (68% Mn, 17% O and 15% Zn), and adds 0.16. The polar vibrations' mean frequency, weighted by what each adds and taken over inverse squares, is 273 cm⁻¹.", "Optical vibrations at Γ, without the longitudinal shift, run from 116 to 648 cm⁻¹, and number 39. The lowest one's kinetic energy is 68% Mn, 17% O and 15% Zn, and the highest one's 100% O. With the field that a long polar wave brings, the highest frequency in any direction is 669 cm⁻¹, and that vibration's kinetic energy is 71% O and 28% Mn."], "on_the_method": {"caveats": ["In revPBE+D3, whose gaps are usually too narrow, the least direct gap is only 0.98 eV, so the index and the figures that follow from it may be too large."]}}, "run_times": {"this_calculation": ["Our DFT code, revPBE+D3 DFPT Γ-point phonons, permittivity and Born charges with their ground state (14 atoms, 144 k-points, 288-point k-mesh for the field's response in a reduced basis, spin-polarised): 6.3 min on 16 vCPUs (AMD EPYC)."]}}